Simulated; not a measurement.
{"formula": "Fe3S", "space_group": "I-4", "property": "surface energy and work function", "of": {"face": "(1 0 0)", "termination": "Fe, with S at 0.11 Å and Fe at 0.38 Å beneath it as cut"}, "method": {"name": "r²SCAN on a slab", "program": "dft", "known_error": "In our r²SCAN tests on four faces of Fe and Ni, work functions were 0.25 to 1.0 eV too low, and Fe's mean surface energy matched measurement; other magnets' are untested."}, "notes": ["The slab was started in the crystal's magnetic order, and no other was tried at the face.", "The surface stress is rough: in our test on one face of a metal, it went from 0.8 to 1.9 N/m with the mesh and the thickness.", "The moments are sizes, for each element's outermost atoms, however deep those lie. Each is within a sphere whose radius is about 0.4 of its atom's shortest bond, so a change in that bond at the face changes the value by that alone.", "The cut breaks 36.8 Fe–Fe (2.37 to 2.93 Å) and 18.4 Fe–S (2.38 to 2.54 Å) bonds per nm², for the two new faces together.", "The slab is bare and stoichiometric. A learned potential (PET-OMat) chose its cut and starting positions, from which r²SCAN relaxed it, with its middle held. A reconstruction may have been missed, and no other thickness was tried.", "The remaining notes are on the crystal's structure and ground state.", "r²SCAN can give a metal moments that are too large, or that the real one lacks, and can choose the wrong order.", "r²SCAN puts the magnetic metals Cr, Fe and Co too low in energy beside many of their compounds, so this crystal's energy above the hull may be too high."], "caution": "Some of these results are doubtful; see the notes after them.", "values": {"surface_energy_J_per_m2": 0.88, "work_function_eV": 4.27, "tensile_surface_stress_averaged_over_directions_N_per_m": 1.2, "outer_atoms_move_out_from_slab_middle_A": {"Fe": -0.47}, "moment_within_spheres_of_topmost_atoms_μB": {"Fe": 3.0}, "their_moment_within_spheres_in_the_crystal_μB": {"Fe": 2.85}}, "structure": {"cell": {"a": 9.036, "c": 4.81}, "sites": [["Fe", "8g", 0.0397, 0.1549, 0.2189], ["Fe", "8g", 0.082, 0.6025, 0.027], ["Fe", "8g", 0.1653, 0.7187, 0.4952], ["S", "8g", 0.0515, 0.2039, 0.7376]], "relaxed_in": "r²SCAN", "starting_structure": "a calculated one from the Materials Cloud three-dimensional crystals database, as copied in the data set Massive Atomic Diversity", "slab": {"atoms": 48, "thickness_A": 13.6, "surface_cell": {"a": 4.81, "b": 9.04, "gamma": 90.0}}}, "ground_state": {"method": "r²SCAN", "program": "dft", "energy_above_hull_meV_per_atom": 191, "magnetic_order": "ferromagnetic"}, "notes_on_the_results": {"notes": ["Relaxing forms new Fe–S bonds of 2.26 Å in place of severed ones.", "It moves S atoms by up to 1.7 Å, so the values are of a face that has rearranged, and may no longer end as it was cut.", "Another cut of this face gives 0.94 J/m².", "The remaining notes are on the crystal's structure and ground state.", "Another structure of this formula, one from the Materials Project in space group Pnma, lies 23 meV per atom below the crystal."]}, "run_times": {"this_property": ["The learned potential PET-OMat, first guess at the structure, which DFT may not use (16 atoms): 12 s on 4 vCPUs (AMD EPYC).", "The learned potential PET-OMat, screening and relaxations of candidate slabs, 3 runs (at most 96 atoms): from 2.1 min (1 face) to 11 min (14 faces) on 16 vCPUs, summing to 16 min.", "r²SCAN relaxation in a fixed cell, 4 runs (spin-polarised, cell with vacuum): from 7.4 min (32 atoms, 64 k-points, 10 steps) to 16 min (48 atoms, 32 k-points, 13 steps) on 16 vCPUs (Intel Xeon), summing to 43 min.", "r²SCAN single point, 7 runs (spin-polarised): from 2.9 min (32 atoms, 144 k-points, cell with vacuum) to 8.3 min (48 atoms, 64 k-points, cell with vacuum) on 16 vCPUs (Intel Xeon), summing to 38 min.", "Together these used 26 vCPU-hours.", "These runs were for 4 cuts of its faces together."]}}